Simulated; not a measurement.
{"formula": "La9Co2In3", "space_group": "P-3m1", "property": "plasma frequency and Fermi velocity", "method": {"name": "r²SCAN", "program": "The DFT code and BoltzTraP2 26.3.1", "known_error": "In our tests on 28 metals, its plasma frequencies missed the measured ones by 13% in the median and were mostly too high, most of all in the magnets Fe and FeSn, at 1.7 and 2.6 times the measured."}, "notes": ["BoltzTraP2 interpolated the bands from 1082 irreducible k-points. The sums over the Fermi surface are at 300 K, without spin–orbit coupling. The plasma frequency is Drude's, unscreened. All electrons are taken to have one mean free path λ, which isn't calculated. Correlations that make electrons heavier are left out.", "The remaining notes are on the crystal's structure and ground state.", "r²SCAN puts the magnetic metals Cr, Fe and Co too low in energy beside many of their compounds, so one that has been made can seem unstable, most of all where that element is among its competing phases."], "structure": {"cell": {"a": 7.433, "c": 9.137}, "sites": [["La", "3e", 0.5, 0, 0], ["La", "6i", 0.1653, 0.8347, 0.3326], ["Co", "2d", "1/3", "2/3", 0.1703], ["In", "1a", 0, 0, 0], ["In", "2d", "1/3", "2/3", 0.6594]], "relaxed_in": "r²SCAN", "starting_structure": "a calculated one from the Alexandria database"}, "values": {"plasma_frequency_eV": 2.13, "rms_fermi_velocity_1e5_m_per_s": 2.58, "resistivity_times_mean_free_path_1e-16_ohm_m2": 30.2, "lowest_plasma_frequency_eV": 2.13, "highest_plasma_frequency_eV": 2.14, "resistivity_times_mean_free_path_along_best_axis_1e-16_ohm_m2": 29.8, "resistivity_times_mean_free_path_along_worst_axis_1e-16_ohm_m2": 31.1}, "ground_state": {"method": "r²SCAN", "program": "dft", "energy_above_hull_meV_per_atom": 29, "magnetic_order": "none"}, "notes_on_the_results": {"notes": ["The plasma frequency is 2.13 eV in the ab plane and 2.14 along c, with a root mean square of 2.13. On their own k-mesh, these sums have 0.82 states per eV and atom at the Fermi level.", "The resistivity times λ is 29.8 × 10⁻¹⁶ Ω m² in the ab plane and 31.1 along c, with a harmonic mean of 30.2."]}, "run_times": {"this_property": ["r²SCAN single point with band energies, 9 runs (14 atoms, 135 k-points): from 15 s (bands at 31 k-points) to 84 s (bands at 1,082 k-points) on 16 vCPUs (AMD EPYC), summing to 6.0 min.", "BoltzTraP2, band interpolation and Boltzmann transport, 5 runs (14 atoms): from 2 s (10 bands, 31 irreducible k-points) to 8 s (11 bands, 1,082 irreducible k-points) on 4 vCPUs (AMD EPYC), summing to 19 s.", "Together these used 98 vCPU-minutes."]}}